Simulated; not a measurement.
{"property": "capture of carriers at a defect's level", "host": "Hf₀.₅Zr₀.₅O₂ in hafnia's polar orthorhombic form, with Hf and Zr in alternate (001) planes", "formula": "HfZrO4", "space_group": "Pc", "defect": "Cr on a site of Hf", "symbol": "Cr_Hf", "level": "(-1/-2)", "series": ["Capture at the levels of Cr_Hf in Hf₀.₅Zr₀.₅O₂ in hafnia's polar orthorhombic form, with Hf and Zr in alternate (001) planes", "Capture at the (-1/-2) level of Cr_Hf in Hf₀.₅Zr₀.₅O₂ in hafnia's polar orthorhombic form, with Hf and Zr in alternate (001) planes, alone and with a neighbouring defect", "Capture at the (-1/-2) level of defects on a site of Hf in Hf₀.₅Zr₀.₅O₂ in hafnia's polar orthorhombic form, with Hf and Zr in alternate (001) planes", "Capture at the (-1/-2) level of Cr on a cation's site, in several hosts"], "method": "Every value is calculated by DFT, and not measured, in our plane-wave PAW DFT code. Each is under its method's name: the screened hybrid HSE06; DD-r²SCAN, which is r²SCAN with a share of 1/ε∞ = 0.205 of unscreened exact exchange; the middle-range hybrid HISS; or plain r²SCAN, whose gap is too narrow. The cell has 144 sites, on r²SCAN's lattice, with one mean-value k-point and smooth cutoffs centred on 510 eV (HSE06 and HISS) and 540 eV (DD-r²SCAN and r²SCAN). Each charge's start came from a search of many sites, shapes and spins in r²SCAN and HSE06. HSE06 relaxed those starts. To find two states that a downhill path joins, one charge's structure is then given the other charge and relaxed. Each method relaxed both states at those spins, and followed each along the line through the minima, with closed shells kept unpolarised. Lower electronic states were searched for at both minima's structures, and not at the other points. The points take a looser SCF tolerance than the default, which moved a test's energy by under 0.2 meV. Where the carrier leaves its orbital on the defect, the difference of the two curves is extended as a straight line. Levels have Kumagai and Oba's correction (Phys. Rev. B 89, 195205), and count from that method's own band edges. The ions beyond the cell are added, as a second vibration that a point charge displaces, to the relaxation energies, Huang–Rhys factors, light, barriers and cross-sections. Cross-sections follow Alkauskas, Yan and Van de Walle (Phys. Rev. B 90, 075202), on each method's anharmonic curves. All take HSE06's electron–phonon coupling with the bands within 26 meV of the edge, uncorrected for the cell's charge, and a point charge's Sommerfeld factor at HSE06's harmonic mean mass. That analysis is by our own code. There is no spin–orbit coupling, dispersion term, vibrational entropy or narrowing of the gap by vibrations.", "lab_check": {"result": "This kind missed most of the marks that were set before it was compared with measurements. Only its levels passed. The figures are HSE06's, mostly for Si, Ge and GaN, and no gate oxide or silicon nitride was checked.", "levels": "Passed in HSE06 and DD-r²SCAN, and missed in the other two. 55 of 57 were found, and missed by 0.13 eV on average (10% of the gap), and by up to 0.67. DD-r²SCAN's missed by 0.13, HISS's by 0.18 and r²SCAN's by 0.28. Differences within a host missed by 0.14 eV, which is 90% of their mean size, though those over 0.2 eV had the right sign in 93% of pairs. The only three in oxides (Ga₂O₃ and ZnO) were all about 0.4 eV too shallow (34 to 71% of their depth). HSE06's gaps of GaN and AlN are 8% too narrow, and the other hybrids' 5 to 16% too wide. Oxides' gaps may be further off.", "relaxation_energies": "Missed. 20 were too large by 0.17 eV on average (53% of the measured mean), as an offset and not a factor, and the other hybrids' were larger still. In GaN about 0.07 eV of that comes from how the measured ones are defined. Changes within a host were good to 28%, and those over 0.1 eV had the right sign in 96% of pairs. Ten phonon energies were 37% too low, largely as they leave out the ions beyond the cell.", "light": "Missed. All 16 energies were too low, by 0.45 eV on average (17%; DD-r²SCAN's missed by 12% and HISS's by 11%) and by up to 1.3 in ZnO, though changes over 0.2 eV within a host all had the right sign. Ten widths in GaN were within 11% on average, but their order was unreliable.", "cross_sections": "Missed badly. 30 of 44 got a value. The 16 that release under three times their relaxation energy were off by a median factor of 10, and by up to 10⁵. The other 14 were off by a median factor of about 6,000, and by up to 10¹⁰ or more, nearly all too low, as were all 7 at attractive centres.", "barriers": "Missed. The cross-sections' own had a value for only 11, which missed by 0.02 eV on average, or as much as their size. Of the 16 classical barriers on the curves, 8 were under 0.1 eV, and the rest were 0.12 to 2.3 eV. So a high barrier or a small cross-section here doesn't show that the real capture is slow."}, "known_error": "A random sample, of 69 levels of 25 defects, was repeated in HSE06 in a cell about twice as large, at one k-point. In gaps over 2 eV the levels moved by 0.3% of the gap on average, the relaxation energies by 1.5% of their mean and the barriers by 5% of theirs. In narrower gaps those were 1.3%, 7% and 27%, the last mostly in a few cases. Cross-sections typically moved under twofold, but at worst by over 10⁵ (in Ge). By the later, fuller set of those repeats, about one in nine distances between the minima, and one in seven Huang–Rhys factors, moved by 10% or more. Searching 26 crossings in all coordinates changed their barriers by about 20% of their mean, and lowered 5 by over 0.1 eV. In a small cell, VASP's HSE06 repeated 172 sums of the two relaxation energies to 0.3% of their mean in the wider gaps, and to 0.5% in the narrower. In one more it ended in another electronic state, and was 55% higher. A barrier that rests on an extended curve is rough. Searching 47 defects again, with three times the random moves, found a state that was over 0.1 eV lower at 5 of their 154 stable charges (3%), all in oxides.", "definitions": "Q is the mass-weighted distance along the straight line from the higher charge's minimum (x = 0) to the lower's (x = 1). A charge's relaxation energy is its energy at the other's structure above its own minimum. Its phonon energy is from the cell's curvature along Q about that minimum, and its Huang–Rhys factor counts the phonons in its relaxation. A barrier on the curves is the least classical energy at which the two states meet, with the carrier at its band's edge. Tunnelling or a crossing off the line can make a real activation energy far lower, and a repulsive centre's field adds to it. Marcus's is (released − λ)²/4λ, for the mean relaxation energy λ, where the two are within twofold. A capture is inverted if it releases more than the final charge's relaxation energy. Light's energies are vertical ones, between the level and that band's edge. They're given where they lie in the gap and both charges keep the carrier on the defect, and don't show that it glows. A width is at half height, for a Gaussian. It takes one vibration along the line for all those in the cell, and so is narrower than they would give wherever soft and stiff ones both take part. A cross-section is for direct capture by many phonons alone, into one final structure, and is the coefficient over √(3kT/m), with the density-of-states mass. It leaves out capture through excited or hydrogen-like states, other vibrations, Auger capture and light, so a real one can be far larger. The carrier is taken to be in its band, though many oxides trap holes by themselves. A host's atom between the sites, with an empty site beside it, has sometimes just swung aside by about 1 Å, with its bonds whole. A small v is a vacancy.", "notes_with_values_in_HSE06_unless_they_name_another_method": ["In this host HSE06 traps a hole with no defect, about 0.35 eV from its band's edge. So a defect binds one only by as much as its level is deeper than that."], "band_gap_eV": {"HSE06": 5.62, "DD-r²SCAN": 6.33, "HISS": 6.49, "r²SCAN": 4.47}, "level_above_valence_band_eV": {"HSE06": 4.21, "DD-r²SCAN": 4.62, "HISS": 4.62, "r²SCAN": 3.75}, "distance_between_the_minima_u½Å": {"HSE06": 2.61, "DD-r²SCAN": 2.59, "HISS": 2.56, "r²SCAN": 2.53}, "longest_move_of_an_atom_Å": {"HSE06": 0.32, "DD-r²SCAN": 0.31, "HISS": 0.3, "r²SCAN": 0.32}, "part_of_each_relaxation_energy_from_ions_beyond_the_cell_eV": 0.29, "states": [{"charge": -1, "net_spin_μB": 3, "structure_in_HSE06": "One Cr lies on a 7-fold site of Hf, with 6 O at 1.93 to 2.22 Å.", "relaxation_energy_eV": {"HSE06": 1.45, "DD-r²SCAN": 1.48, "HISS": 1.57, "r²SCAN": 1.28}, "phonon_energy_meV": {"HSE06": 44, "DD-r²SCAN": 45, "HISS": 47, "r²SCAN": 42}, "Huang_Rhys_factor": {"HSE06": 30.0, "DD-r²SCAN": 30.0, "HISS": 31.0, "r²SCAN": 27.0}}, {"charge": -2, "net_spin_μB": 4, "structure_in_HSE06": "One Cr lies on a 7-fold site of Hf, with 7 O at 2.05 to 2.66 Å.", "relaxation_is_a_rough_one_from_an_extended_curve_in": "r²SCAN", "relaxation_energy_eV": {"HSE06": 1.42, "DD-r²SCAN": 1.45, "HISS": 1.61, "r²SCAN": 1.03}, "phonon_energy_meV": {"HSE06": 35, "DD-r²SCAN": 36, "HISS": 38, "r²SCAN": 31}, "Huang_Rhys_factor": {"HSE06": 36.0, "DD-r²SCAN": 36.0, "HISS": 39.0, "r²SCAN": 27.0}}], "electron_capture": {"reaction": "Cr_Hf(-1) + e⁻ → Cr_Hf(-2)", "centre": "repulsive", "energy_released_eV": {"HSE06": 1.41, "DD-r²SCAN": 1.71, "HISS": 1.88, "r²SCAN": 0.71}, "barrier_rests_on_an_extended_curve_in": "DD-r²SCAN, HISS and r²SCAN", "barrier_on_the_curves_eV": {"HSE06": 0.0, "DD-r²SCAN": 0.01, "HISS": 0.01, "r²SCAN": 0.03}, "Marcus's_barrier_eV": {"HSE06": 0.0, "DD-r²SCAN": 0.01, "HISS": 0.01, "r²SCAN": 0.04}, "emitted_light_eV": {"DD-r²SCAN": 0.25, "HISS": 0.26}, "absorbed_light_that_frees_the_carrier_eV": {"HSE06": 2.86, "DD-r²SCAN": 3.19, "HISS": 3.44, "r²SCAN": 2.0}, "direct_multiphonon_cross_section_at_300_K_cm²": {"HSE06": 6.8e-17, "DD-r²SCAN": 4.8e-17, "HISS": 4.5e-17, "r²SCAN": 2.6e-17}, "its_range_among_the_hybrids_in_decades": 0.2, "in_HSE06": {"coupling_eV_per_u½Å": 0.016, "coupling_taken_at": "Cr_Hf(-2)", "Sommerfeld_factor_at_300_K": 0.015, "coefficient_at_300_K_cm³_per_s": 5.9e-10, "cross_section_cm²": {"150 K": 2.3e-17, "450 K": 1e-16}, "its_activation_energy_near_300_K_eV": 0.03}}, "hole_capture": {"reaction": "Cr_Hf(-2) + h⁺ → Cr_Hf(-1)", "centre": "attractive", "energy_released_eV": {"HSE06": 4.21, "DD-r²SCAN": 4.62, "HISS": 4.62, "r²SCAN": 3.75}, "barrier_rests_on_an_extended_curve_in": "DD-r²SCAN", "barrier_on_the_curves_eV": {"DD-r²SCAN": "over 2.5"}, "Marcus's_barrier_eV": {"HSE06": 1.34, "DD-r²SCAN": 1.7, "HISS": 1.44, "r²SCAN": 1.46}, "emitted_light_eV": {"HSE06": 2.76, "DD-r²SCAN": 3.14, "HISS": 3.05, "r²SCAN": 2.47}, "its_width_at_0_K_eV": {"HSE06": 0.57, "DD-r²SCAN": 0.58, "HISS": 0.6, "r²SCAN": 0.55}, "absorbed_light_that_frees_the_carrier_eV": {"DD-r²SCAN": 6.08, "HISS": 6.23}, "doubts_on_the_cross_section": "An attractive centre often captures much faster through its hydrogen-like states.", "direct_multiphonon_cross_section_at_300_K_cm²": {"HSE06": "under 1e-24", "DD-r²SCAN": "under 1e-24", "HISS": "under 1e-24", "r²SCAN": "under 1e-24"}, "in_HSE06": {"coupling_eV_per_u½Å": 0.026, "coupling_taken_at": "Cr_Hf(-1)", "Sommerfeld_factor_at_300_K": 18.0}}, "agreement_between_methods": {"the_level_lies": {"in the gap's upper half": "HSE06, DD-r²SCAN, HISS and r²SCAN"}, "the_lower_barrier_on_the_curves_is": {"the electron's": "HSE06, DD-r²SCAN, HISS and r²SCAN"}, "the_electron's_capture_is": {"not inverted": "HSE06 and r²SCAN", "inverted": "DD-r²SCAN and HISS"}, "the_hole's_capture_is": {"inverted": "HSE06, DD-r²SCAN, HISS and r²SCAN"}, "range_of_λ_among_the_hybrids_as_percent_of_its_mean": 11}, "atoms_in_HSE06": {"orbital_that_takes_the_carrier": "By Löwdin's projections at x = 0.5 and one k-point, which can make like atoms differ, it has 72% on Cr1 (mostly d) and 9% on O1 (mostly p), and 1% on the half of the atoms that is furthest from the defect.", "bonds_and_near_distances_that_change_most_Å_from_-1_to_-2": ["O1–Cr1 1.933 → 2.282", "O6–Cr1 2.224 → 2.493", "O3–Cr1 2.041 → 2.194", "Hf1–O6 2.237 → 2.112", "Zr1–O1 2.169 → 2.046", "Zr3–O5 2.307 → 2.214"], "columns": "atom | place at x = 0, in Å from the defect's middle | move to x = 1, in Å | moments at x = 0 and 1, in μB | Bader charges likewise", "nearest_atoms": ["Cr1 | 0.00 0.00 0.00 | -0.13 0.03 -0.07 | 2.80 3.62 | 1.93 1.53", "O1 | 0.34 0.93 1.66 | 0.02 -0.01 0.31 | 0.03 0.05 | -1.31 -1.34", "O2 | 1.53 0.92 -0.88 | 0.00 0.02 -0.06 | 0.02 0.03 | -1.34 -1.37", "O3 | 1.07 -1.38 1.05 | -0.01 -0.04 0.01 | 0.01 0.02 | -1.34 -1.38", "O4 | -1.06 1.51 -0.88 | -0.06 0.09 -0.05 | 0.02 0.03 | -1.35 -1.36", "O5 | -1.52 -1.04 0.98 | -0.09 -0.01 0.04 | 0.01 0.02 | -1.35 -1.37", "O6 | 0.84 -1.45 -1.46 | 0.16 -0.17 -0.10 | 0.02 0.03 | -1.38 -1.38", "Zr1 | 2.13 -0.08 2.36 | -0.03 -0.01 0.00 | 0.01 0.01 | 2.73 2.72", "Hf1 | 2.42 -2.43 -0.21 | 0.01 0.01 0.00 | 0.01 0.01 | 2.78 2.77", "Zr2 | -0.53 2.61 2.36 | -0.01 -0.01 0.03 | 0.01 0.02 | 2.73 2.71", "Zr3 | -3.14 -0.09 2.32 | 0.00 -0.01 -0.01 | 0.00 0.01 | 2.73 2.73", "O7 | 1.54 0.92 4.16 | 0.07 -0.06 0.14 | 0.00 0.00 | -1.38 -1.38"]}, "curves_in_HSE06": {"columns": "x | Q in u½Å | the cell's energy in eV above its own minimum, of Cr_Hf(-1) | of Cr_Hf(-2). Brackets mark a point that the curve leaves out, as one charge's electrons are changing their state there or before it, and a dash one that wasn't obtained.", "points": ["-1.08 | -2.81 | 2.631 | –", "-0.83 | -2.16 | 1.431 | –", "-0.57 | -1.50 | 0.631 | –", "-0.32 | -0.82 | 0.176 | (1.718)", "0.00 | 0.00 | 0.000 | 1.130", "0.25 | 0.65 | 0.091 | 0.625", "0.50 | 1.30 | 0.337 | 0.269", "0.75 | 1.96 | 0.703 | 0.065", "1.00 | 2.61 | 1.163 | 0.000", "1.36 | 3.56 | 1.958 | 0.125", "1.81 | 4.71 | 3.074 | 0.576", "2.81 | 7.32 | (6.062) | 2.587"]}, "host_crystal": {"primitive_cell_Å": ["0.0000 5.0511 0.0000", "-0.0077 0.0000 5.0781", "5.2654 0.0000 -0.0080"], "supercell_matrix": [[-2, 1, -1], [1, -2, -1], [-1, -2, 1]], "nearest_image_Å": 12.5, "means_over_directions_in_r²SCAN": {"optical_permittivity": 4.88, "static_permittivity": 23.6, "mean_longitudinal_optical_phonon_meV": 83}, "masses_of_one_band_and_valley_in_HSE06": {"electron": {"density_of_states": 1.8, "harmonic_mean": 1.8}, "hole": {"density_of_states": 2.5, "harmonic_mean": 1.7}}}, "run_times": ["HSE06 relaxation and search for lower electronic states in our DFT code, 3 runs (144 atoms): 32 to 37 s each on one H100.", "HSE06 in our DFT code: both charges' relaxations, the points of both curves, and the searches for lower electronic states (144 atoms): 266 s on one H100.", "HSE06 relaxation of the perfect supercell, and band edges in the primitive cell, in our DFT code (144 atoms): 24 s on one H200.", "HSE06 electron–phonon couplings with the band edges in our DFT code (144 atoms): 193 s on one H100.", "DD-r²SCAN in our DFT code: both charges' relaxations, the points of both curves, and the searches for lower electronic states (144 atoms): 356 s on one H100.", "DD-r²SCAN relaxation of the perfect supercell, and band edges in the primitive cell, in our DFT code (144 atoms): 24 s on one H200.", "HISS in our DFT code: both charges' relaxations, the points of both curves, and the searches for lower electronic states (144 atoms): 374 s on one H100.", "HISS relaxation of the perfect supercell, and band edges in the primitive cell, in our DFT code (144 atoms): 34 s on one H200.", "r²SCAN in our DFT code: both charges' relaxations, the points of both curves, and the searches for lower electronic states (144 atoms): 1,114 s on 32 vCPUs (AMD EPYC 9755).", "r²SCAN relaxation of the perfect supercell, and band edges in the primitive cell, in our DFT code (144 atoms): 17 s on 32 vCPUs (AMD EPYC)."]}